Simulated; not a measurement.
{"formula": "Co3(AsO4)2", "space_group": "P2_1/c", "property": "band gap and magnetic moments under pressure", "method": {"name": "r²SCAN+U (U = 2.3 eV on Co), from cells of slightly less and more volume with the shape and atoms relaxed, at 0 K", "program": "dft", "known_error": "In our tests of r²SCAN on nine mostly stiff crystals without moments, the gap's dE/d ln V was on average 1.0 eV from the measured one and its dE/dP 7 meV per GPa, though a soft crystal's error per GPa can be many times that, and those tests say nothing of a magnet's slopes."}, "notes": ["The remaining notes are on the crystal's structure and ground state.", "In our tests on oxides, the gap in r²SCAN with a U missed measured ones by 0.5 eV on average, and was about as often too wide as too narrow.", "r²SCAN+U can choose the wrong magnetic order, or give one to a crystal that really has none."], "caution": "Some of these results are doubtful; see the notes after them.", "structure": {"cell": {"a": 5.835, "b": 9.711, "c": 10.34, "beta": 93.2}, "sites": [["Co", "4e", 0.1179, 0.1332, 0.4687], ["Co", "4e", 0.352, 0.1396, 0.2166], ["Co", "4e", 0.3541, 0.6224, 0.5578], ["As", "4e", 0.1287, 0.0538, 0.7967], ["As", "4e", 0.3649, 0.6557, 0.8812], ["O", "4e", 0.108, 0.0076, 0.1331], ["O", "4e", 0.1192, 0.0071, 0.6391], ["O", "4e", 0.1356, 0.2279, 0.8096], ["O", "4e", 0.1558, 0.729, 0.9655], ["O", "4e", 0.3652, 0.0175, 0.3816], ["O", "4e", 0.3734, 0.5131, 0.3767], ["O", "4e", 0.3824, 0.7219, 0.7304], ["O", "4e", 0.4022, 0.2419, 0.5467]], "relaxed_in": "r²SCAN+U (U = 2.3 eV on Co)", "starting_structure": "a calculated one from the Materials Project"}, "values": {"gap_slope_with_pressure_meV_per_GPa": 3.8, "gap_slope_with_log_volume_eV": -0.46, "least_direct_gap_slope_with_log_volume_eV": -0.31, "log_moment_slope_with_log_volume": 0.04, "hydrostatic_bulk_modulus_GPa": 123}, "ground_state": {"method": "r²SCAN+U", "program": "dft", "energy_above_hull_meV_per_atom": 0, "band_gap_eV": 2.7, "magnetic_order": "antiferromagnetic"}, "notes_on_the_results": {"notes": ["With 2% less and more volume (steps of 0.02 in ln V), and the shape and atoms relaxed, in the same magnetic order, the pressure changes by +2.57 and −2.34 GPa, which is a bulk modulus of 123 GPa. Each 1% of volume changes a by 0.37%, b by 0.27% and c by 0.35%, and the angles too.", "The r²SCAN+U gap changes by +8 meV when squeezed and by −10 meV when stretched, so dE/d ln V is −0.46 eV and dE/dP is 3.8 meV per GPa.", "The least direct gap changes by +5 meV when squeezed and by −7 meV when stretched, so its dE/d ln V is −0.31 eV and its dE/dP is 2.5 meV per GPa.", "The integral of the spin density's size, which is 0.68 μB per atom, changes by −0.09% when squeezed and by +0.09% when stretched, so d ln m/d ln V is 0.04.", "A slope of under 1 eV in the volume is within the method's error, so even its sign is unsure."]}, "run_times": {"this_property": ["r²SCAN+U relaxation in a fixed cell, 7 runs (104 atoms, 36 k-points, spin-polarised): from 4.9 min (3 steps) to 8.7 min (5 steps) on 16 vCPUs (Intel Xeon), summing to 48 min.", "r²SCAN+U single point with band energies, 3 runs (104 atoms, 36 k-points, spin-polarised): from 6.0 min to 8.8 min (both of those: bands at 67 k-points) on 16 vCPUs (Intel Xeon), summing to 22 min.", "Together these used 19 vCPU-hours."]}}